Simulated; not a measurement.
{"formula": "SrZrO3", "space_group": "Pnma", "property": "point defect", "of": {"defect": "Sr on Zr's site"}, "method": {"name": "r²SCAN supercell at one k-point, searched from several starting structures in PBEsol, corrected for its size, and set against HSE06's band edges, with the energies of the states that are stable or nearly so from a larger supercell of 200 atoms", "program": "VASP 6.6.1, with our DFT code for the band edges and the permittivity, and pydefect 0.10.1 for the correction", "known_error": "This sort of defect wasn't checked systematically, but donors' levels deeper than 0.1 eV were 0.4 eV from measured ones on average, and anion vacancies' 0.6 eV, and localised holes were up to 0.8 eV too deep; formation energies were 0.5 eV off for Schottky and Frenkel pairs, nearly all in halides, and a like calculation of neutral oxygen vacancies was 0.8 eV off; those tests had no larger supercell."}, "notes": ["Charges from +4 to −2 were calculated, in a supercell of 80 atoms whose images lie 11.6 Å apart. There, at one mean-value k-point, away from Γ, VASP relaxed 52 defect structures with PBEsol, and then, with r²SCAN, the best at each charge that the defect held. A relaxation stops, often at its first step in the second functional, once it is predicted to gain under 4 meV more in the first or 8 meV in the second, and that gain is counted. One that runs out of steps may have up to 50 meV left. The size correction (after Kumagai and Oba) uses a static permittivity of 33 to 38 by axis.", "This Sr has no valence electron left to give once the defect's charge is −2, so at 0 the further holes are on the host's atoms. Only the nearest neighbours are listed, so longer bonds may be left out. HSE06 often makes so wide a gap too narrow, by a few tenths of an eV or, in the widest, by over 2 eV, so levels may lie further from one edge or both than is given, and one just inside the true gap may be missed. The edges' error also passes into the formation energies of charged states, and of those with a shallow or localised carrier.", "The remaining notes are on the crystal's structure and ground state.", "The gap in r²SCAN is typically 20 to 30% too narrow, by our tests."], "caution": "Some of these results are doubtful; see the notes after them.", "structure": {"cell": {"a": 5.839, "b": 8.209, "c": 5.794}, "sites": [["Sr", "4c", 0.0303, 0.25, 0.4933], ["Zr", "4a", 0, 0, 0], ["O", "4c", 0.4814, 0.25, 0.5744], ["O", "8d", 0.2147, 0.5393, 0.7145]], "relaxed_in": "r²SCAN", "starting_structure": "a measured one from the Crystallography Open Database"}, "values": {"host_band_gap_eV": 5.31, "stable_charges": [0, -1, -2], "further_charges_may_be_stable": true, "transition_levels": [{"charges": "0/-1", "above_valence_band_eV": null, "below_conduction_band_eV": null}, {"charges": "-1/-2", "above_valence_band_eV": 1.32, "below_conduction_band_eV": 3.99, "kind": "hole localised at the defect"}], "formation_energy_with_fermi_level_at_valence_band_top_eV": {"0": 4.47, "-1": 4.98, "-2": 6.3}, "formation_energy_with_fermi_level_in_mid_gap_eV": 0.99, "growth_for_these_energies": {"favours_the_defect": "most", "chemical_potentials_from_elements_at_0_K_eV": {"Sr": -4.85, "Zr": -9.81}, "in_equilibrium_with": ["O₂ gas at 1000 K and 1 bar", "solid SrO from the Materials Project"]}, "opposite_growth": {"chemical_potentials_from_elements_at_0_K_eV": {"Sr": -1.27, "Zr": -0.37}, "in_equilibrium_with": ["solid Sr₂Zr₇O₁₆ from the Materials Project", "solid ZrO (structure by analogy)"], "adds_to_formation_energy_eV": 5.86}, "unpaired_electrons": {"0": 0, "-1": 1, "-2": 0}, "capture_of_a_carrier": {"charge_before": -1, "captures": "electron", "zero_phonon_line_eV": 3.99, "relaxation_energy_eV": 1.37, "mean_phonon_energy_meV": 53, "huang_rhys_factor": 25.7, "classical_barrier_to_nonradiative_capture_eV": 1.25, "emission_peak_if_radiative_eV": 2.62, "emission_width_at_300_K_eV": 0.72}}, "ground_state": {"method": "r²SCAN", "program": "our DFT code", "energy_above_hull_meV_per_atom": 0, "magnetic_order": "none"}, "notes_on_the_results": {"notes": ["Aligned by the mean electrostatic potential, HSE06's valence-band top lies 0.74 eV below r²SCAN's, and its conduction-band bottom 0.29 eV above r²SCAN's, whose gap is 4.28 eV with the supercell's settings. Unless it is said below, a deep level stays put while those edges move, so its depth changes by that edge's shift.", "With r²SCAN, VASP also relaxed the states that are stable or nearly so in a larger supercell, of 200 atoms whose images lie 15.4 Å apart, and corrected them likewise. That changed their energies by −0.12 eV at 0, +0.01 eV at −1 with the hole trapped and −0.04 eV at −2. The results include those changes, while the structures, the relaxation that follows a capture and any other state's energy are the first cell's. Counting from the valence-band top, the first cell alone gave (0/−1) unsettled at 0.39 eV; (−1/−2) at 1.37 eV.", "The level (0/−1) isn't settled, since if the localised hole comes out too deep, it comes out too near the valence band. The crossing (0/−2) doesn't depend on that, and lies 0.92 eV above the valence-band top. At the level (−1/−2) the hole is localised on a pair of O that were 2.80 Å apart. Its energy is taken from the orbital that it empties, in the distorted cell with that orbital filled, since r²SCAN would spread it out, and moves with the valence-band top from r²SCAN to HSE06.", "At a charge of −2, it has 6 O at 2.34 Å, where Zr had 6 O at 2.10 Å. At a charge of 0, it has 6 O at 2.27 to 2.40 Å, where Zr had 6 O at 2.10 Å, and 2 O atoms have moved 0.9 to 1.0 Å off their sites, and two O have formed a bond of 1.51 Å. At a charge of −1 the defect has the localised hole. It is shared by two O, which close from 2.80 to 2.38 Å and hold 52% and 34% of its orbital.", "At a charge of −1 the defect can capture an electron from the conduction-band bottom, which frees 3.99 eV. The atoms then move, by 3.7 amu^½ Å in mass-weighted distance, and give 1.37 eV to phonons, so the emission peaks at 2.62 eV. Of that relaxation, 0.36 eV is the correction for the cell's size, mostly for the ions' polarisation beyond it. The motion and its forces are only those within the cell. By the forces that set off that motion, the phonons' mean energy is 53 meV, and so the Huang–Rhys factor is 26. That makes the band 0.64 eV wide at half its height in the cold, and 0.72 eV at 300 K. The two states' parabolas cross 1.2 eV up, which is the classical barrier to capture without light. Any error in HSE06's gap passes into these energies. Stiff modes rule the phonons' mean energy, so the Huang–Rhys factor is a lower bound. In our tests in GaN, this method's emission peaks were 0.15 to 0.9 eV too low.", "At a charge of +4 at least one starting structure didn't settle, or rearranged the whole cell, and is left out. At a charge of +1, r²SCAN's own state would be stable. It is left out, since this method can't put a further hole's energy on the same footing as the trapped first one's, so the defect may well turn positive.", "These further numbers aren't settled. States at a charge of +4 and +3 aren't counted, since this method can't put a further, loosely held hole on the same footing as the trapped first one. If they are counted, then by r²SCAN's own states, at +4, +3, +2, +1, 0, −1 and −2, without the trapped one, (+4/+3) lies 0.81 eV above the valence-band top, and (+3/−2) lies 1.03 eV above the valence-band top.", "By this method a hole also traps itself in the perfect crystal, by 0.58 eV, so no more than the rest of its depth binds it to the defect.", "These numbers aren't settled, and are only for information. Counted from the valence-band top, the runs put the level (0/−1) at 0.51 eV.", "O₂ is taken as no richer than at 1000 K and 1 bar, and all else is at 0 K. With the Fermi level less than 2.16 eV below the conduction-band bottom its energy is below zero, so it would form until it had pushed the Fermi level back."]}, "run_times": {"this_property": ["Our DFT code, r²SCAN single point (20 atoms, 36 k-points): 6 s on 4 vCPUs (Intel Xeon 6975P-C).", "Our DFT code, HSE06 single point with band energies (20 atoms, 24 k-points, bands at 7 k-points): 3.4 min on 16 vCPUs (Intel Xeon).", "Our DFT code, r²SCAN single point with band energies (20 atoms, 64 k-points, bands at 4 k-points): 8 s on 4 vCPUs (AMD EPYC 9R45).", "Our DFT code, r²SCAN DFPT Γ-point phonons, permittivity and Born charges with their ground state (20 atoms, 36 k-points, further k-points of its own for the field's response): 36 s on 16 vCPUs (Intel Xeon).", "pydefect, finite-size charge corrections, 49 runs: 2 to 3 s each on 4 vCPUs, summing to 1.8 min.", "Its runs, timed or not, include those on the perfect crystal, and any on an element, but not those behind its hull of competing phases."]}}